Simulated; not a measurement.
{"formula": "Cu2V2O7", "space_group": "C2/c", "property": "magnetic ground state among collinear orders", "method": {"name": "r²SCAN+U (U = 3 eV on Cu and 1 eV on V)", "program": "dft", "known_error": "It can choose the wrong order, or give one to a crystal that really has none, and on three antiferromagnets of divalent Cu in our tests, r²SCAN with a U made the strongest coupling 1.3 to 1.9 times the measured one. Its competing phases and elements may have used one too. Put on one zero, their energies agreed within 0.13 meV per atom in nine of ten, but about one magnetic run in fifty ended in another state."}, "notes": ["The moments are spins alone, and a site's is that within a sphere whose radius is about 0.4 of its atom's shortest bond.", "A label such as O2 counts that element's sites, in the structure's order.", "In our tests on ten oxides and oxychlorides of divalent Cu, the gap in r²SCAN with a U missed measured ones by 0.4 eV on average, and was from 1.0 too narrow to 0.4 too wide."], "caution": "Some of these results are doubtful; see the notes after them.", "values": {"magnetic_order": "antiferromagnetic", "kind_of_order_is_decided_in_this_method": true, "net_moment_μB_per_formula_unit": 0.0, "site_moments_μB": {"Cu": [0.72, -0.72], "O2": [0.04, -0.04], "O3": [0.04, -0.04]}, "list_of_orders": [{"order": "the ground state's order (spins opposed in all of the Cu–Cu pairs at 2.97 Å, all at 3.23 Å and none at 4.66 Å)", "energy_meV_per_magnetic_atom": -7.2}, {"order": "spins opposed in all of the Cu–Cu pairs at 2.97 Å, none at 3.23 Å and all at 4.66 Å", "energy_meV_per_magnetic_atom": -6.6}, {"order": "spins opposed in none of the Cu–Cu pairs at 2.97 Å, none at 3.23 Å and all at 4.66 Å", "energy_meV_per_magnetic_atom": -3.3}, {"order": "spins opposed in half of the Cu–Cu pairs at 2.97 Å, half at 3.23 Å and half at 4.66 Å", "energy_meV_per_magnetic_atom": -3.3}, {"order": "parallel spins", "energy_meV_per_magnetic_atom": 0}]}, "structure": {"cell": {"a": 7.72, "b": 8.008, "c": 10.109, "beta": 109.93}, "sites": [["Cu", "8f", 0.1874, 0.0727, 0.485], ["V", "8f", 0.2238, 0.2785, 0.7869], ["O", "4e", 0, 0.636, 0.25], ["O", "8f", 0.123, 0.089, 0.1031], ["O", "8f", 0.2674, 0.4038, 0.1346], ["O", "8f", 0.2358, 0.2514, 0.3712]], "relaxed_in": "r²SCAN+U (U = 3 eV on Cu and 1 eV on V)", "starting_structure": "a calculated one from the Materials Project"}, "measured": ["The measured magnetic order of its Cu atoms is antiferromagnetic (quoted by Turnbull et al., Inorganic Chemistry, 2022).", "A real order can be non-collinear, or repeat over a longer distance than any of the few arrangements that are calculated."], "ground_state": {"method": "r²SCAN+U", "program": "dft", "energy_above_hull_meV_per_atom": 0}, "notes_on_the_results": {"notes": ["By their coarse meshes of k-points, the list's energies can be several meV off.", "The crystal's relaxation moved far from the starting structure.", "Spins are opposed in all of the Cu–Cu pairs at 2.98 Å and in all at 3.23 Å. The spins form alternating (1 1 −1) layers, 1.9 to 3.4 Å apart.", "This is the lowest state found from ten collinear starts. The list's distances and energies, per Cu, are from rougher runs with fewer k-points, on the structure relaxed from parallel spins. With the two compared states relaxed and with the full k-points, this state lies 7.7 meV per Cu below parallel spins. The list leaves out further states, from −3.2 up.", "The electrons with a U may settle in several states, and this is the lowest that a search found in this cell."]}}